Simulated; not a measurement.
{"formula": "Ca3Hf2ZrAs6", "space_group": "C2/m", "property": "optical response and colour of a metal", "method": {"name": "r²SCAN", "program": "dft", "known_error": "In our tests on 21 metals, its reflectance near 633 nm missed the measured one by 4 percentage points in the median, but by 19 to 28 in copper, TiN and AuAl₂, and in an earlier test by 38 in VN."}, "notes": ["The spectrum is that of independent particles, without local fields or spin–orbit coupling. The free electrons' damping isn't calculated, but taken as 0.1 eV. The transitions between bands are smeared by 0.1 eV, and their lifetimes, which would smooth peaks and dips, are left out.", "A reflectance is a flat surface's at normal incidence, and the colour is that of its mirror reflection in daylight. They and ε are means over polarisations. The film is free-standing and has that mean ε, and the sunlight is AM1.5G. The sphere is far smaller than the wavelength, and a value for a range is a mean over photon energy. The dip is the lowest clear local minimum from 390 to 750 nm, and its place is only rough.", "The lowest plasmon is taken as the first energy at which ε₁ rises through zero with an ε₂ under 2, or under 5 if that zero is sharp. The strongest peak of energy loss can lie far higher. Over 8 eV ε₁ often grazes zero, so the plasmon can be many eV wide, and another zero could have counted. Its energy hasn't been tested against measurement."], "structure": {"cell": {"a": 6.836, "b": 11.848, "c": 7.149, "beta": 108.61}, "sites": [["Ca", "2a", 0, 0, 0], ["Ca", "4g", 0, 0.3342, 0], ["Hf", "4h", 0, 0.1668, 0.5], ["Zr", "2d", 0, 0.5, 0.5], ["As", "4i", 0.2392, 0, 0.7245], ["As", "8j", 0.2428, 0.3322, 0.7248]], "relaxed_in": "r²SCAN", "starting_structure": "a calculated one from the Alexandria database"}, "values": {"unscreened_plasma_energy_of_free_electrons_eV": 2.08, "least_unscreened_plasma_energy_over_polarisations_eV": 1.76, "polarisation_of_plasmon_and_onset": "in the direction in which the crystal conducts best", "lowest_plasmon_eV": 16.75, "interband_onset_eV": null, "reflectance_percent": {"450 nm": 28, "550 nm": 44, "633 nm": 47, "650 nm": 46}, "permittivity_at_633_nm": {"ε1": 3.3, "ε2": 16}, "dip_in_reflectance": {"wavelength_nm": 440, "reflectance_percent": 28}, "interband_ε2": {"0.5 eV": 1.8, "0.75 eV": 0.37, "1 eV": 3.3, "1.25 eV": 20, "1.5 eV": 21, "2 eV": 16, "3 eV": 6.4, "5 eV": 11}, "colour_CIELAB": {"L*": 71, "a*": 0, "b*": 18, "C*": 18}, "sunlight_absorbed_by_an_opaque_piece_percent": 58, "daylight_through_a_10_nm_film_percent": 40, "width_of_hyperbolic_range_eV": 0.0, "absorption_of_a_small_sphere_in_water_um2_per_um3": {"400 to 700 nm": 16, "700 to 1350 nm": 3.6}, "mean_interband_ε2_from_800_to_2500_nm": 9.2}, "ground_state": {"method": "r²SCAN", "program": "dft", "energy_above_hull_meV_per_atom": 0, "magnetic_order": "none"}, "notes_on_the_results": {"notes": ["The free electrons' plasma energy is 2.08 eV (2.2 along a, 2.2 along b and 1.8 perpendicular to the ab plane). The plasmon is given for light polarised in the direction in which the crystal conducts best. That polarisation's ε₁ first rises through zero at 0.53 eV, but with an ε₂ of 5.1 that is too damped to count as a plasmon. The lowest zero that is sharp, or has little loss, is the plasmon at 16.75 eV.", "Up to 8 eV, the mean ε₂ of the transitions between bands has local peaks of 21 at 1.4 eV and 11 at 5.0 eV. For light polarised in the direction in which the crystal conducts best, the ε₂ of the transitions between bands is already over 1 at 0.3 eV, the lowest energy that is looked at, so no onset is given. But it falls under 1 higher up. Counting only energies below 5 eV, it stays there longest from 0.64 eV, and that stretch ends at 0.90 eV. A clear window, in which it stays under 1 just above the plasmon, is looked for only where the plasmon lies under 5 eV.", "At 633 nm, by axis, ε is 1.2 + 20i along b, 1.3 + 20i along a and 7.4 + 8.9i perpendicular to the ab plane. Depending on the polarisation, the reflectance runs from 34 to 53%, a contrast of 18 points by the unrounded values.", "Between 0.5 and 5 eV, a small sphere of it in water absorbs with its most prominent peak at 2.42 eV, where its cross-section for each volume is 24 μm² per μm³ and ε is −0.50 + 7.3i for the polarisation that absorbs most. By 5 eV that cross-section has risen further, to 38. The sphere's plasmon needs ε₁ near −3.5 and a small ε₂.", "From 2.00 eV to 2.45 eV, ε₁ is negative for one polarisation and positive for another, and that is the widest of several such stretches. But to count as hyperbolic it has to be larger in size than ε₂ in both, and no such range is 0.05 eV wide. Within that stretch it comes nearest at 2.24 eV, where ε is −3.5 + 11i along b and 7.1 + 7.4i perpendicular to the ab plane."]}, "run_times": {"this_property": ["r²SCAN single point with independent-particle optics (12 atoms, 240 k-points, 120-point k-mesh for the optics, 200 bands, k·p interpolation between the k-points): 56 s on 16 vCPUs (AMD EPYC)."]}}